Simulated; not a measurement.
{"formula": "NaBiF4", "space_group": "P4/mmm", "property": "refractive index and optical absorption", "method": {"name": "r²SCAN by independent particles, moved to HSE06's gap, without excitons, local fields, phonons or spin–orbit coupling", "program": "dft", "known_error": "In our tests on 54 crystals with direct gaps over 1.2 eV, it missed the refractive index measured below the gap by 3% on average, while Abbe numbers were about a quarter too high, and absorption near the edge was often only half the measured."}, "notes": ["If p, d or f levels of Bi form a band edge, spin–orbit coupling mixes them, which can shrink the spread between polarisations.", "The onsets share the error of HSE06's gap. In our tests on 56 compounds of Tl, Pb or Bi, HSE06 without spin–orbit coupling missed the measured gap by 0.5 eV on average, and was usually too wide.", "The remaining notes are on the crystal's structure and ground state.", "Without spin–orbit coupling, the gap in r²SCAN of a compound of Pb, Bi or Po can be far wider than the real one, as it is in PbTe and Bi₂Te₃.", "With spin–orbit coupling a gap in r²SCAN is usually too narrow, so it needn't be nearer the real one than the gap without."], "caution": "Some of these results are doubtful; see the notes after them.", "values": {"refractive_index_at_long_wavelengths": 1.65, "electronic_permittivity": 2.73, "refractive_index_at_589_nm": 1.68, "refractive_index_at_589_nm_by_polarisation": {"across c": 1.68, "along c": 1.66}, "birefringence_at_long_wavelengths": 0.026, "birefringence_at_589_nm": 0.028, "abbe_number": 43, "onset_of_direct_absorption_at_1_per_μm_eV": 6.48, "onset_above_band_gap_eV": 1.4, "onset_of_direct_absorption_at_10_per_μm_eV": 7.01, "direct_absorption_at_589_nm_per_μm": 0, "efficiency_of_an_ideal_solar_cell_0.5_μm_thick_by_direct_absorption_percent": 0.0}, "structure": {"cell": {"a": 3.92, "c": 5.537}, "sites": [["Na", "1a", 0, 0, 0], ["Bi", "1d", 0.5, 0.5, 0.5], ["F", "4i", 0, 0.5, 0.2594]], "relaxed_in": "r²SCAN", "starting_structure": "a calculated one, made by putting other elements into a structure from the Materials Project or the Crystallography Open Database and relaxing it with the learned potential PET-OMat"}, "ground_state": {"method": "r²SCAN", "program": "dft", "energy_above_hull_meV_per_atom": 15, "magnetic_order": "none"}, "notes_on_the_results": {"notes": ["Every transition is moved up by 1.05 eV, which makes the least direct gap 6.48 eV, as in HSE06. The band gap in HSE06 is 5.09 eV, and without phonons nothing is absorbed between the two.", "The transition across r²SCAN's least direct gap, at Z, is allowed: its Kane energy 2|p|²/m is 1.68 eV, as a mean over polarisations (0.00 across c and 5.0 along c).", "Some polarisation reaches 1 per μm at 6.48 eV, and at 6.95 eV all of them do, a spread of 0.46 eV. By axis, it is first reached at 6.95 eV across c and 6.48 eV along c.", "Up to 13 eV, the mean ε₂, smoothed by 0.1 eV, has peaks of 5.5 at 7.4 eV, 4.3 at 8.9 eV, 2.2 at 11.5 eV and 0.77 at 12.7 eV.", "Spin–orbit coupling, which is left out, narrows the least direct gap by 0.57 eV, and may move the onsets by as much.", "The remaining notes are on the crystal's structure and ground state.", "The crystal lies 15 meV per atom above another structure of this formula, one from our own calculations in space group P3."]}, "run_times": {"this_property": ["HSE06 single point (6 atoms, 64 k-points): 5 s on 16 vCPUs (AMD EPYC).", "r²SCAN single point with independent-particle optics (6 atoms, 245 k-points, 45 bands, k·p interpolation between the k-points): 10 s on 4 vCPUs (AMD EPYC).", "r²SCAN single point with independent-particle optics (6 atoms, 245 k-points, 1 k-point for the optics, 13 empty bands): 3 s on 4 vCPUs (AMD EPYC).", "Together these used 2.2 vCPU-minutes."]}}